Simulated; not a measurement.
{"formula": "Y7Au2Te2", "space_group": "Imm2", "property": "surface energy and work function", "of": {"face": "(0 1 0)", "termination": "half a plane of YTe2, with Y at 1.95 Å beneath it as cut"}, "method": {"name": "r²SCAN on a slab", "program": "dft", "known_error": "In our r²SCAN tests on four faces of Fe and Ni, work functions were 0.25 to 1.0 eV too low, and Fe's mean surface energy matched measurement; other magnets' are untested."}, "notes": ["Those differ slightly, which adds to the error of any difference between the runs, and can by itself fail a check.", "The slab was started in the crystal's magnetic order, and no other was tried at the face.", "The surface stress is rough: in our test on one face of a metal, it went from 0.8 to 1.9 N/m with the mesh and the thickness.", "The cut leaves half of one plane on each side, and a face that ends in a whole plane can have very different values.", "The cut breaks 15.1 Y–Te (3.14 to 3.20 Å), 10.0 Y–Y (3.71 to 3.80 Å) and 2.5 Y–Au (3.79 Å) bonds per nm², for the two new faces together.", "The slab is bare and stoichiometric. A learned potential (PET-OMat) chose its cut and starting positions, from which r²SCAN relaxed it. A reconstruction may have been missed, and no other thickness was tried.", "The values leave out spin–orbit coupling."], "caution": "The crystal's structure or ground state is in some doubt; see the notes after the results.", "structure": {"cell": {"a": 4.055, "b": 15.596, "c": 9.824}, "sites": [["Y", "2a", 0, 0, 0], ["Y", "4d", 0, 0.1252, 0.4123], ["Y", "4d", 0, 0.3153, 0.6193], ["Y", "4d", 0, 0.3589, 0.261], ["Au", "4d", 0, 0.2383, 0.9219], ["Te", "2a", 0, 0, 0.6624], ["Te", "2b", 0, 0.5, 0.7567]], "relaxed_in": "r²SCAN", "starting_structure": "a calculated one from the Materials Cloud three-dimensional crystals database, as copied in the data set Massive Atomic Diversity", "slab": {"atoms": 44, "thickness_A": 15.6, "surface_cell": {"a": 4.06, "b": 19.65, "gamma": 90.0}}}, "values": {"surface_energy_J_per_m2": 0.81, "work_function_eV": 3.52, "tensile_surface_stress_averaged_over_directions_N_per_m": 0.7, "outer_atoms_move_out_from_slab_middle_A": {"Y": -0.42, "Te": -0.02}}, "ground_state": {"method": "r²SCAN", "program": "dft", "energy_above_hull_meV_per_atom": 0, "magnetic_order": "ferromagnetic", "kind_of_order_is_decided_in_this_method": false}, "notes_on_the_results": {"notes": ["Another cut of this face gives 0.83 J/m², as the mean of its two sides.", "The remaining notes are on the crystal's structure and ground state.", "Learned potentials relaxed some other structures of this formula and put them higher, and DFT didn't calculate them, so one may still be lower.", "The magnetic order is undecided, since a rougher run with opposed spins, which are slight within the atomic spheres, ended near or below parallel spins and wasn't followed up. DFT often gives a metal weak moments that the real one lacks, so this one's may not be real."]}, "run_times": {"this_property": ["The learned potential PET-OMat, first guess at the structure, which DFT may not use (11 atoms): 10 s on 4 vCPUs (AMD EPYC).", "The learned potential PET-OMat, screening and relaxations of candidate slabs, 3 runs (at most 96 atoms): from 35 s (1 face) to 3.4 min (15 faces) on 16 vCPUs (AMD EPYC), summing to 4.8 min.", "r²SCAN relaxation in a fixed cell, 3 runs (spin-polarised, cell with vacuum): from 4.5 min (22 atoms, 36 k-points, 4 steps) to 14 min (44 atoms, 18 k-points, 6 steps) on 16 vCPUs (AMD EPYC), summing to 28 min.", "r²SCAN single point, 6 runs (spin-polarised): from 4.4 min (11 atoms, 672 k-points) to 9.4 min (44 atoms, 42 k-points, cell with vacuum) on 16 vCPUs (AMD EPYC), summing to 43 min.", "r²SCAN relaxation in a fixed cell, with its SCF unconverged (66 atoms, 12 k-points, spin-polarised, cell with vacuum, 1 step): 4.1 h on 16 vCPUs (AMD EPYC).", "r²SCAN relaxation in a fixed cell (66 atoms, 12 k-points, spin-polarised, cell with vacuum, 5 steps): 4.4 h on 32 vCPUs (Intel Xeon).", "r²SCAN single point, 2 runs (spin-polarised): 4.9 min (11 atoms, 768 k-points) and 11 min (66 atoms, 24 k-points, cell with vacuum) on 16 vCPUs (AMD EPYC).", "Together these used 231 vCPU-hours.", "These runs were for 4 cuts of its faces together."]}}